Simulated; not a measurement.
{"formula": "Ag5Au3", "space_group": "Cmmm", "property": "Bader charges", "method": {"name": "r²SCAN, with Bader's analysis of the density", "program": "our DFT code", "known_error": "In our tests on over 100 crystals, our DFT code's and VASP's mean charges of an element differed by 0.01 e in the median, and by about 0.3 e at most, in perchlorates, where our DFT code's match a calculation with all the electrons."}, "notes": ["Sites are numbered by element in the order of the structure's list, and are given only where an element's atoms differ by 0.05 e or more.", "A Bader charge is not an oxidation state: in a salt it's usually smaller, and in an alloy it also counts how the atoms share the space.", "Our own script averages the atoms' charges, and gives any maximum of the density on a bond between two like atoms of a non-metal or metalloid to those atoms.", "Electrons between the atoms, as in an electride, count as an atom's unless the density has a maximum there.", "The values leave out spin–orbit coupling."], "structure": {"cell": {"a": 8.179, "b": 8.259, "c": 4.112}, "sites": [["Ag", "2a", 0, 0, 0], ["Ag", "4e", 0.25, 0.25, 0], ["Ag", "4j", 0, 0.249, 0.5], ["Au", "2b", 0.5, 0, 0], ["Au", "4h", 0.2498, 0, 0.5]], "relaxed_in": "r²SCAN", "starting_structure": "a calculated one from the Alexandria database"}, "values": {"mean_charges_e": {"Ag": 0.16, "Au": -0.27}, "charges_of_unlike_sites_e": {"Au1": -0.23, "Au2": -0.29}, "mean_basin_volumes_Å3": {"Ag": 16.2, "Au": 19.3}}, "ground_state": {"method": "r²SCAN", "program": "our DFT code", "energy_above_hull_meV_per_atom": 3, "magnetic_order": "none"}, "run_times": {"this_property": ["Our DFT code, r²SCAN single point with Bader charges (8 atoms, 700 k-points): 34 s on 4 vCPUs (AMD EPYC)."]}}